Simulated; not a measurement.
{"material": "amorphous Ga₁O₁.₀₉N₀.₂₇ on Ge", "family": "amorphous insulators on silicon, germanium and other cubic channels", "design": {"channel": "Ge", "host": "Ga", "guest": null, "share": 0.4, "nitrogen": 0.2}, "what": "one periodic stack of amorphous Ga₁O₁.₀₉N₀.₂₇ and Ge(001), with two interfaces", "formula": "Ga67Ge88N21O85", "method": "A stack is periodic, with two abrupt interfaces on Ge(001), and has no native oxide, interlayer, hydrogen or fixed charge. The insulator has just enough extra anions to take the electrons of the faces' cut bonds. The insulator was melted and quenched between the faces by the learned potential PET-MAD, with every mass set to 25 u, under restraints that keep the channel whole, its back bonds free of anions, the anions apart and the film unpolarised. Then r²SCAN relaxed it for up to about eight steps at one k-point, with the channel's inner planes held, and lined up the two sides by the potentials at their atoms. The insulator's edges are medians over 6 cells of the glass alone, which PET-MAD quenched and r²SCAN relaxed. They are from PBE0 with 1/ε∞ of exact exchange, in one snapshot of PET-MAD's zero-point and 300 K vibrations. The channel's edges are HSE06's at r²SCAN's lattice, with the valence edge raised as spin–orbit coupling raises r²SCAN's. The code is our DFT code, but for the channel's lattice and spin–orbit shift and the glass's ε∞, which are VASP's.", "check_against_measurements": {"summary": "This method failed its check, against internal photoemission from one group on 12 channels and photoemission from seven groups on silicon. Between channels, a change in the insulator's conduction edge over the channel's valence edge was 0.68 eV off (root mean square), where 0.5 was allowed and predicting no change gives 0.70. A change of insulator was 0.69 eV off for electrons, against 0.64, and 0.87 for holes, against 0.92. Without silica, both were about twice as far off as predicting no change. Against internal photoemission, the conduction edges of insulators other than silica lay 0.5 eV too low on silicon, on average, and 0.5 eV too high on germanium. Barriers for holes were 0.7 eV too high on average, and Al₂O₃'s and HfO₂'s on silicon 0.9 to 2.3 eV too high. Nine of the alloy channels weren't compared, SiGe among them. The channel's gap, which the barrier for electrons subtracts, is unchecked, as are the density, the permittivity and the bonds.", "properties": {}}, "caveats": ["The potential feels no long-range field, and it sets where the ions near the interface end up, and so the interface's dipole. Melting eight pairs again in r²SCAN moved their mean barriers by up to 0.7 eV, and the standard errors leave that out.", "A stack has a gap if r²SCAN gives it over 0.3 eV at its one k-point. The others are averaged in, and the mean is unsound if they are the majority.", "By our own rule, a cell is partly crystallised if its cations' strongest Bragg peak is over half a perfect crystal's. Glassy ones have 0.15 to 0.4 of it, and some lie between.", "The hybrid's gaps of these glasses can miss those of real films by about 2 eV either way. Silica's is 9.9 eV against a measured 8.9 (Afanas'ev and Stesmans, 2000)."], "this_stack": {"electron_barrier_ev": 0.627, "hole_barrier_ev": 2.386, "r2scan_gap_at_one_k_point_ev": 0.83}, "mean_of_all_stacks": {"electron_barrier_ev": 0.213, "hole_barrier_ev": 2.801, "percent_with_a_gap": 60.0}, "partly_crystallised": false, "strongest_bragg_peak_of_the_cations": 0.201, "mean_atom_of_the_channel_faces": {"bonds_to_insulator_anions": 2.125, "bonds_to_insulator_cations": 0.062, "bonds_along_the_face": 0.0, "share_with_under_four_bonds": 0.0}, "largest_force_left_ev_angstrom": 0.072, "quench_ps": 15.0, "structure_from_learned_potential": {"lattice_angstrom": [[11.361, 0.0, 0.0], [0.0, 11.361, 0.0], [0.0, 0.0, 33.234]], "sites_fractional": [["Ge", 0.9868, 0.9903, 0.4261], ["Ge", 0.2874, 0.2805, 0.4401], ["Ge", 0.9706, 0.4857, 0.4272], ["Ge", 0.2613, 0.7625, 0.4181], ["Ge", 0.5289, 0.0211, 0.4247], ["Ge", 0.7401, 0.2642, 0.4372], ["Ge", 0.491, 0.4966, 0.4204], ["Ge", 0.706, 0.7047, 0.429], ["Ge", 0.1306, 0.369, 0.3921], ["Ge", 0.3759, 0.1359, 0.3889], ["Ge", 0.1226, 0.8837, 0.382], ["Ge", 0.3713, 0.6234, 0.379], ["Ge", 0.6245, 0.3696, 0.3847], ["Ge", 0.8735, 0.1401, 0.3898], ["Ge", 0.6259, 0.8684, 0.3858], ["Ge", 0.8665, 0.6264, 0.3837], ["Ge", 0.003, 0.2521, 0.3448], ["Ge", 0.2541, 0.0075, 0.3432], ["Ge", 0.9986, 0.7515, 0.3422], ["Ge", 0.2421, 0.4941, 0.3426], ["Ge", 0.4996, 0.2484, 0.3423], ["Ge", 0.7543, 0.0028, 0.345], ["Ge", 0.5009, 0.7504, 0.341], ["Ge", 0.7484, 0.4965, 0.3418], ["Ge", 0.125, 0.125, 0.2991], ["Ge", 0.375, 0.375, 0.2991], ["Ge", 0.125, 0.625, 0.2991], ["Ge", 0.375, 0.875, 0.2991], ["Ge", 0.625, 0.125, 0.2991], ["Ge", 0.875, 0.375, 0.2991], ["Ge", 0.625, 0.625, 0.2991], ["Ge", 0.875, 0.875, 0.2991], ["Ge", 0.0, 0.0, 0.2564], ["Ge", 0.25, 0.25, 0.2564], ["Ge", 0.0, 0.5, 0.2564], ["Ge", 0.25, 0.75, 0.2564], ["Ge", 0.5, 0.0, 0.2564], ["Ge", 0.75, 0.25, 0.2564], ["Ge", 0.5, 0.5, 0.2564], ["Ge", 0.75, 0.75, 0.2564], ["Ge", 0.125, 0.375, 0.2137], ["Ge", 0.375, 0.125, 0.2137], ["Ge", 0.125, 0.875, 0.2137], ["Ge", 0.375, 0.625, 0.2137], ["Ge", 0.625, 0.375, 0.2137], ["Ge", 0.875, 0.125, 0.2137], ["Ge", 0.625, 0.875, 0.2137], ["Ge", 0.875, 0.625, 0.2137], ["Ge", 0.0, 0.25, 0.1709], ["Ge", 0.25, 0.0, 0.1709], ["Ge", 0.0, 0.75, 0.1709], ["Ge", 0.25, 0.5, 0.1709], ["Ge", 0.5, 0.25, 0.1709], ["Ge", 0.75, 0.0, 0.1709], ["Ge", 0.5, 0.75, 0.1709], ["Ge", 0.75, 0.5, 0.1709], ["Ge", 0.125, 0.125, 0.1282], ["Ge", 0.375, 0.375, 0.1282], ["Ge", 0.125, 0.625, 0.1282], ["Ge", 0.375, 0.875, 0.1282], ["Ge", 0.625, 0.125, 0.1282], ["Ge", 0.875, 0.375, 0.1282], ["Ge", 0.625, 0.625, 0.1282], ["Ge", 0.875, 0.875, 0.1282], ["Ge", 0.0075, 0.0041, 0.0822], ["Ge", 0.246, 0.2558, 0.0848], ["Ge", 0.0137, 0.4952, 0.0853], ["Ge", 0.2494, 0.7522, 0.083], ["Ge", 0.5051, 0.0012, 0.0843], ["Ge", 0.752, 0.2481, 0.0855], ["Ge", 0.4982, 0.5079, 0.082], ["Ge", 0.7477, 0.7515, 0.0877], ["Ge", 0.1487, 0.3918, 0.0363], ["Ge", 0.3832, 0.1414, 0.045], ["Ge", 0.1447, 0.8902, 0.0365], ["Ge", 0.3644, 0.6279, 0.0365], ["Ge", 0.6416, 0.3839, 0.0425], ["Ge", 0.8823, 0.1365, 0.0411], ["Ge", 0.635, 0.8749, 0.0423], ["Ge", 0.8918, 0.639, 0.0516], ["Ge", 0.995, 0.2827, 0.9995], ["Ge", 0.3039, 0.0069, 0.9929], ["Ge", 0.9902, 0.7727, 0.0042], ["Ge", 0.2945, 0.4832, 0.9769], ["Ge", 0.4996, 0.2797, 0.0016], ["Ge", 0.7847, 0.9807, 0.0007], ["Ge", 0.486, 0.7772, 0.9994], ["Ge", 0.7955, 0.5001, 0.0074], ["O", 0.9363, 0.1034, 0.8887], ["O", 0.2128, 0.4787, 0.732], ["Ga", 0.0039, 0.3501, 0.5773], ["Ga", 0.9433, 0.5713, 0.9414], ["O", 0.7429, 0.2485, 0.7651], ["Ga", 0.4809, 0.5332, 0.7596], ["N", 0.4003, 0.7237, 0.6249], ["Ga", 0.5942, 0.6027, 0.843], ["O", 0.3818, 0.814, 0.8831], ["O", 0.3929, 0.539, 0.5626], ["O", 0.2812, 0.9641, 0.5142], ["O", 0.7737, 0.7084, 0.4798], ["Ga", 0.2265, 0.5224, 0.5765], ["Ga", 0.6604, 0.6315, 0.9309], ["O", 0.4865, 0.2094, 0.6326], ["O", 0.1135, 0.9567, 0.8963], ["O", 0.3746, 0.8537, 0.4378], ["Ga", 0.2028, 0.1456, 0.8348], ["Ga", 0.8817, 0.9933, 0.65], ["Ga", 0.5357, 0.1721, 0.8682], ["N", 0.4322, 0.3931, 0.968], ["Ga", 0.3917, 0.4165, 0.8447], ["Ga", 0.2323, 0.878, 0.8635], ["Ga", 0.6567, 0.0849, 0.4984], ["O", 0.7891, 0.598, 0.9637], ["N", 0.4343, 0.7935, 0.5364], ["O", 0.8283, 0.0476, 0.6007], ["Ga", 0.1505, 0.381, 0.8919], ["O", 0.7889, 0.0834, 0.8309], ["N", 0.7888, 0.9896, 0.5221], ["O", 0.6434, 0.8773, 0.6083], ["Ga", 0.4517, 0.1428, 0.5805], ["N", 0.6423, 0.7224, 0.8844], ["Ga", 0.2196, 0.2677, 0.6237], ["O", 0.0408, 0.6689, 0.9693], ["Ga", 0.7391, 0.3725, 0.871], ["O", 0.8956, 0.0919, 0.695], ["Ga", 0.5149, 0.0077, 0.7285], ["O", 0.2601, 0.1023, 0.9487], ["Ga", 0.4185, 0.2383, 0.7734], ["Ga", 0.0295, 0.7118, 0.7132], ["O", 0.2233, 0.432, 0.8443], ["N", 0.2392, 0.2177, 0.4869], ["Ga", 0.9141, 0.1926, 0.8407], ["O", 0.6639, 0.4639, 0.9132], ["O", 0.4196, 0.9859, 0.5981], ["O", 0.8886, 0.2552, 0.55], ["O", 0.6332, 0.6492, 0.5877], ["O", 0.0603, 0.2704, 0.62], ["O", 0.9207, 0.4803, 0.5926], ["Ga", 0.1124, 0.1739, 0.7615], ["N", 0.57, 0.0178, 0.893], ["Ga", 0.7736, 0.8754, 0.727], ["O", 0.6873, 0.2222, 0.8861], ["Ga", 0.409, 0.8755, 0.4907], ["O", 0.5552, 0.8898, 0.8229], ["O", 0.635, 0.5174, 0.7458], ["O", 0.5983, 0.1024, 0.5532], ["O", 0.0218, 0.6065, 0.8186], ["O", 0.5886, 0.7465, 0.6693], ["O", 0.2845, 0.5998, 0.943], ["O", 0.9415, 0.827, 0.8364], ["Ga", 0.4793, 0.6779, 0.5714], ["O", 0.1775, 0.7332, 0.6818], ["O", 0.8134, 0.906, 0.8923], ["O", 0.8478, 0.4968, 0.7673], ["N", 0.4042, 0.4063, 0.7861], ["Ga", 0.4625, 0.4144, 0.5911], ["Ga", 0.0315, 0.7661, 0.7945], ["Ga", 0.5236, 0.7952, 0.7778], ["Ga", 0.1011, 0.1089, 0.9213], ["N", 0.1894, 0.8666, 0.5938], ["O", 0.3017, 0.3988, 0.6126], ["O", 0.705, 0.2496, 0.4928], ["O", 0.7451, 0.6613, 0.8196], ["Ga", 0.1605, 0.0341, 0.6052], ["Ga", 0.4857, 0.6211, 0.6633], ["O", 0.5235, 0.9921, 0.4784], ["O", 0.6454, 0.437, 0.8285], ["O", 0.1471, 0.597, 0.6184], ["Ga", 0.3462, 0.2442, 0.9335], ["O", 0.953, 0.7447, 0.6077], ["O", 0.889, 0.8761, 0.9816], ["N", 0.5224, 0.1465, 0.8091], ["O", 0.7591, 0.484, 0.5331], ["Ga", 0.7447, 0.0571, 0.8919], ["Ga", 0.0593, 0.4236, 0.7202], ["O", 0.047, 0.4978, 0.904], ["N", 0.4335, 0.919, 0.9746], ["O", 0.8814, 0.8821, 0.4401], ["N", 0.4515, 0.5444, 0.8759], ["Ga", 0.774, 0.6504, 0.7645], ["O", 0.2687, 0.1599, 0.5764], ["Ga", 0.8008, 0.7572, 0.8633], ["Ga", 0.6971, 0.9837, 0.5734], ["Ga", 0.0866, 0.1084, 0.6848], ["Ga", 0.739, 0.5224, 0.5928], ["Ga", 0.0519, 0.6352, 0.8719], ["O", 0.0417, 0.0036, 0.6441], ["O", 0.1514, 0.3926, 0.5496], ["Ga", 0.5457, 0.0231, 0.9496], ["N", 0.4306, 0.2927, 0.8847], ["O", 0.9956, 0.7946, 0.5173], ["N", 0.4034, 0.9164, 0.7621], ["Ga", 0.7339, 0.3225, 0.5437], ["O", 0.059, 0.3866, 0.777], ["O", 0.1592, 0.8914, 0.8123], ["O", 0.4952, 0.1787, 0.9583], ["Ga", 0.2753, 0.2849, 0.5367], ["O", 0.4344, 0.2916, 0.5516], ["Ga", 0.1649, 0.0729, 0.5046], ["Ga", 0.0902, 0.6721, 0.4951], ["O", 0.47, 0.9791, 0.6763], ["O", 0.0222, 0.1911, 0.959], ["O", 0.7111, 0.2794, 0.6812], ["Ga", 0.7604, 0.1653, 0.7136], ["Ga", 0.8606, 0.8584, 0.4943], ["O", 0.4895, 0.6511, 0.7997], ["O", 0.5995, 0.5926, 0.4452], ["O", 0.8334, 0.4227, 0.4491], ["O", 0.9091, 0.4145, 0.9793], ["Ga", 0.4955, 0.8673, 0.6361], ["N", 0.6833, 0.0239, 0.7391], ["O", 0.0694, 0.0649, 0.5537], ["Ga", 0.3376, 0.6567, 0.8948], ["Ga", 0.7199, 0.7466, 0.6359], ["N", 0.8884, 0.3542, 0.8473], ["Ga", 0.9625, 0.9448, 0.8737], ["O", 0.2261, 0.3621, 0.9409], ["Ga", 0.7124, 0.4054, 0.7758], ["Ga", 0.2497, 0.6375, 0.723], ["Ga", 0.9696, 0.5936, 0.6305], ["O", 0.9828, 0.5583, 0.4774], ["O", 0.3124, 0.0284, 0.8488], ["O", 0.4486, 0.1638, 0.7233], ["O", 0.8039, 0.8644, 0.6707], ["Ga", 0.6816, 0.1102, 0.7911], ["O", 0.0036, 0.5546, 0.6903], ["O", 0.9062, 0.6666, 0.8955], ["O", 0.1548, 0.6503, 0.5442], ["Ga", 0.2335, 0.7375, 0.6305], ["N", 0.2541, 0.2231, 0.7875], ["O", 0.0697, 0.2554, 0.7143], ["O", 0.1906, 0.7141, 0.8738], ["Ga", 0.0646, 0.7736, 0.5704], ["O", 0.0445, 0.1353, 0.8116], ["O", 0.187, 0.6762, 0.4532], ["N", 0.2343, 0.1294, 0.6549], ["O", 0.6607, 0.7711, 0.7489], ["O", 0.04, 0.0394, 0.4722], ["Ga", 0.9491, 0.4619, 0.8098], ["O", 0.3952, 0.3978, 0.4496], ["O", 0.6558, 0.1135, 0.4389], ["O", 0.4109, 0.6183, 0.7165], ["Ga", 0.6117, 0.3237, 0.6439], ["Ga", 0.5417, 0.8569, 0.8784], ["O", 0.5148, 0.4667, 0.6467], ["O", 0.1592, 0.217, 0.8827], ["Ga", 0.3927, 0.1249, 0.6698], ["Ga", 0.8187, 0.5489, 0.4897], ["N", 0.1533, 0.7404, 0.7546], ["O", 0.7971, 0.6032, 0.6397], ["N", 0.9008, 0.765, 0.7468], ["Ga", 0.3284, 0.8888, 0.5638], ["N", 0.6477, 0.3748, 0.5902], ["Ga", 0.4355, 0.0009, 0.8124], ["Ga", 0.2242, 0.8977, 0.7595], ["O", 0.1403, 0.029, 0.7345], ["Ga", 0.5027, 0.4277, 0.9158], ["Ga", 0.9096, 0.09, 0.5524], ["O", 0.5429, 0.6741, 0.9645], ["Ga", 0.2259, 0.3978, 0.7852], ["O", 0.7102, 0.038, 0.9578]]}, "structure_after_r2scan": {"lattice_angstrom": [[11.361, 0.0, 0.0], [0.0, 11.361, 0.0], [0.0, 0.0, 33.234]], "sites_fractional": [["Ge", 0.9789, 0.9848, 0.4257], ["Ge", 0.2811, 0.2741, 0.4388], ["Ge", 0.9624, 0.48, 0.4258], ["Ge", 0.254, 0.7569, 0.4181], ["Ge", 0.5218, 0.0143, 0.4234], ["Ge", 0.733, 0.2541, 0.4354], ["Ge", 0.484, 0.4905, 0.42], ["Ge", 0.7002, 0.6979, 0.428], ["Ge", 0.1269, 0.3672, 0.3922], ["Ge", 0.3718, 0.1324, 0.3886], ["Ge", 0.1174, 0.8799, 0.3822], ["Ge", 0.3671, 0.6213, 0.3791], ["Ge", 0.6185, 0.3654, 0.3844], ["Ge", 0.8713, 0.1362, 0.3896], ["Ge", 0.622, 0.864, 0.3858], ["Ge", 0.8617, 0.6224, 0.3834], ["Ge", 0.0008, 0.25, 0.3442], ["Ge", 0.2506, 0.0035, 0.3428], ["Ge", 0.9948, 0.7481, 0.3417], ["Ge", 0.2396, 0.492, 0.342], ["Ge", 0.4955, 0.2445, 0.3414], ["Ge", 0.7517, 0.0001, 0.3447], ["Ge", 0.4982, 0.7474, 0.3406], ["Ge", 0.7446, 0.4925, 0.3413], ["Ge", 0.125, 0.125, 0.2991], ["Ge", 0.375, 0.375, 0.2991], ["Ge", 0.125, 0.625, 0.2991], ["Ge", 0.375, 0.875, 0.2991], ["Ge", 0.625, 0.125, 0.2991], ["Ge", 0.875, 0.375, 0.2991], ["Ge", 0.625, 0.625, 0.2991], ["Ge", 0.875, 0.875, 0.2991], ["Ge", 0.0, 0.0, 0.2564], ["Ge", 0.25, 0.25, 0.2564], ["Ge", 0.0, 0.5, 0.2564], ["Ge", 0.25, 0.75, 0.2564], ["Ge", 0.5, 0.0, 0.2564], ["Ge", 0.75, 0.25, 0.2564], ["Ge", 0.5, 0.5, 0.2564], ["Ge", 0.75, 0.75, 0.2564], ["Ge", 0.125, 0.375, 0.2137], ["Ge", 0.375, 0.125, 0.2137], ["Ge", 0.125, 0.875, 0.2137], ["Ge", 0.375, 0.625, 0.2137], ["Ge", 0.625, 0.375, 0.2137], ["Ge", 0.875, 0.125, 0.2137], ["Ge", 0.625, 0.875, 0.2137], ["Ge", 0.875, 0.625, 0.2137], ["Ge", 0.0, 0.25, 0.1709], ["Ge", 0.25, 0.0, 0.1709], ["Ge", 0.0, 0.75, 0.1709], ["Ge", 0.25, 0.5, 0.1709], ["Ge", 0.5, 0.25, 0.1709], ["Ge", 0.75, 0.0, 0.1709], ["Ge", 0.5, 0.75, 0.1709], ["Ge", 0.75, 0.5, 0.1709], ["Ge", 0.125, 0.125, 0.1282], ["Ge", 0.375, 0.375, 0.1282], ["Ge", 0.125, 0.625, 0.1282], ["Ge", 0.375, 0.875, 0.1282], ["Ge", 0.625, 0.125, 0.1282], ["Ge", 0.875, 0.375, 0.1282], ["Ge", 0.625, 0.625, 0.1282], ["Ge", 0.875, 0.875, 0.1282], ["Ge", 0.0066, 0.0023, 0.0824], ["Ge", 0.244, 0.2556, 0.0849], ["Ge", 0.0116, 0.4957, 0.0852], ["Ge", 0.2496, 0.7483, 0.0832], ["Ge", 0.5031, 0.0008, 0.0848], ["Ge", 0.751, 0.2471, 0.0857], ["Ge", 0.4969, 0.5064, 0.0825], ["Ge", 0.7469, 0.7512, 0.0881], ["Ge", 0.1393, 0.3844, 0.0351], ["Ge", 0.3747, 0.1344, 0.0451], ["Ge", 0.1384, 0.8817, 0.0364], ["Ge", 0.3619, 0.6216, 0.0365], ["Ge", 0.634, 0.3767, 0.0419], ["Ge", 0.8754, 0.1293, 0.0412], ["Ge", 0.6284, 0.8701, 0.0427], ["Ge", 0.8842, 0.6332, 0.0509], ["Ge", 0.9854, 0.2727, 0.9993], ["Ge", 0.2948, 0.9987, 0.9937], ["Ge", 0.9826, 0.7645, 0.0035], ["Ge", 0.2817, 0.4757, 0.9784], ["Ge", 0.4888, 0.2708, 0.002], ["Ge", 0.7761, 0.9742, 0.0013], ["Ge", 0.48, 0.7713, 0.0006], ["Ge", 0.7872, 0.4929, 0.0075], ["O", 0.9135, 0.0889, 0.8879], ["O", 0.1962, 0.4673, 0.732], ["Ga", 0.9921, 0.3364, 0.5762], ["Ga", 0.9293, 0.5607, 0.9403], ["O", 0.7217, 0.2345, 0.7645], ["Ga", 0.462, 0.5201, 0.7588], ["N", 0.3873, 0.7113, 0.6239], ["Ga", 0.5747, 0.5903, 0.8427], ["O", 0.3637, 0.8019, 0.8835], ["O", 0.3795, 0.5282, 0.5612], ["O", 0.2705, 0.9541, 0.5131], ["O", 0.7665, 0.7013, 0.479], ["Ga", 0.2139, 0.5089, 0.5756], ["Ga", 0.6471, 0.6206, 0.9304], ["O", 0.4752, 0.1963, 0.631], ["O", 0.0967, 0.9468, 0.8961], ["O", 0.3679, 0.8491, 0.437], ["Ga", 0.1838, 0.133, 0.8342], ["Ga", 0.8667, 0.9817, 0.6498], ["Ga", 0.5192, 0.1593, 0.868], ["N", 0.417, 0.3814, 0.9684], ["Ga", 0.3747, 0.4028, 0.8443], ["Ga", 0.2149, 0.8651, 0.8631], ["Ga", 0.6494, 0.075, 0.497], ["O", 0.7763, 0.5855, 0.9631], ["N", 0.4262, 0.786, 0.5355], ["O", 0.8166, 0.033, 0.5997], ["Ga", 0.1339, 0.3684, 0.8915], ["O", 0.769, 0.0696, 0.8296], ["N", 0.7786, 0.9784, 0.5213], ["O", 0.6314, 0.865, 0.6075], ["Ga", 0.4413, 0.1312, 0.5785], ["N", 0.6236, 0.7098, 0.8838], ["Ga", 0.2091, 0.2521, 0.6204], ["O", 0.0256, 0.6632, 0.9668], ["Ga", 0.7219, 0.3602, 0.8701], ["O", 0.8744, 0.0798, 0.6945], ["Ga", 0.4957, 0.9924, 0.7275], ["O", 0.2467, 0.0942, 0.9497], ["Ga", 0.4, 0.2245, 0.7725], ["Ga", 0.0112, 0.698, 0.7116], ["O", 0.2063, 0.4175, 0.8435], ["N", 0.2316, 0.2073, 0.4852], ["Ga", 0.8946, 0.178, 0.8395], ["O", 0.6474, 0.454, 0.9122], ["O", 0.4086, 0.9747, 0.597], ["O", 0.8759, 0.2423, 0.5498], ["O", 0.6196, 0.6367, 0.5864], ["O", 0.0495, 0.256, 0.6187], ["O", 0.9095, 0.4665, 0.5915], ["Ga", 0.0944, 0.1602, 0.7606], ["N", 0.556, 0.006, 0.8931], ["Ga", 0.755, 0.8614, 0.7262], ["O", 0.6704, 0.2107, 0.8853], ["Ga", 0.4013, 0.8689, 0.4899], ["O", 0.5331, 0.8764, 0.8229], ["O", 0.6168, 0.5048, 0.7458], ["O", 0.5883, 0.0909, 0.552], ["O", 0.0042, 0.5916, 0.8171], ["O", 0.5755, 0.7323, 0.6685], ["O", 0.2753, 0.5942, 0.9451], ["O", 0.9271, 0.8117, 0.8363], ["Ga", 0.4662, 0.6668, 0.5699], ["O", 0.1619, 0.7214, 0.6805], ["O", 0.7957, 0.8907, 0.8914], ["O", 0.8289, 0.4824, 0.7668], ["N", 0.3863, 0.3928, 0.7857], ["Ga", 0.4508, 0.4038, 0.5893], ["Ga", 0.0113, 0.7508, 0.7929], ["Ga", 0.5046, 0.7819, 0.7775], ["Ga", 0.0892, 0.0978, 0.9217], ["N", 0.1784, 0.8541, 0.5928], ["O", 0.2905, 0.3854, 0.6113], ["O", 0.6985, 0.2399, 0.4913], ["O", 0.7253, 0.6489, 0.8187], ["Ga", 0.1452, 0.0193, 0.6043], ["Ga", 0.4711, 0.6086, 0.6622], ["O", 0.5156, 0.9853, 0.4773], ["O", 0.627, 0.4238, 0.828], ["O", 0.1353, 0.582, 0.618], ["Ga", 0.3332, 0.2368, 0.9344], ["O", 0.9444, 0.7328, 0.6068], ["O", 0.8822, 0.8714, 0.9825], ["N", 0.5025, 0.1329, 0.8089], ["O", 0.7502, 0.474, 0.5316], ["Ga", 0.7303, 0.0446, 0.8907], ["Ga", 0.0458, 0.4094, 0.7186], ["O", 0.0318, 0.4866, 0.9031], ["N", 0.4247, 0.9123, 0.9761], ["O", 0.8735, 0.8755, 0.4389], ["N", 0.4321, 0.5317, 0.8758], ["Ga", 0.7534, 0.6352, 0.7636], ["O", 0.2587, 0.1484, 0.5742], ["Ga", 0.7821, 0.7437, 0.8621], ["Ga", 0.6854, 0.9706, 0.5721], ["Ga", 0.0787, 0.0964, 0.6834], ["Ga", 0.7271, 0.5115, 0.5909], ["Ga", 0.0326, 0.623, 0.8701], ["O", 0.0269, 0.9922, 0.644], ["O", 0.1393, 0.3793, 0.5486], ["Ga", 0.5357, 0.0146, 0.9498], ["N", 0.4159, 0.2815, 0.8851], ["O", 0.9864, 0.7841, 0.5163], ["N", 0.3841, 0.9024, 0.7615], ["Ga", 0.7234, 0.3126, 0.5423], ["O", 0.0411, 0.3712, 0.7754], ["O", 0.1439, 0.8757, 0.8117], ["O", 0.4847, 0.1692, 0.959], ["Ga", 0.2658, 0.2745, 0.5349], ["O", 0.4242, 0.2809, 0.5502], ["Ga", 0.1549, 0.0646, 0.5039], ["Ga", 0.0822, 0.6621, 0.4942], ["O", 0.4563, 0.9649, 0.675], ["O", 0.006, 0.1847, 0.9571], ["O", 0.6871, 0.267, 0.682], ["Ga", 0.739, 0.1507, 0.7127], ["Ga", 0.8531, 0.8501, 0.4929], ["O", 0.4699, 0.6375, 0.7992], ["O", 0.5958, 0.5847, 0.4447], ["O", 0.8259, 0.4147, 0.4473], ["O", 0.9003, 0.4065, 0.9805], ["Ga", 0.4823, 0.8546, 0.6344], ["N", 0.6633, 0.0094, 0.7388], ["O", 0.0578, 0.0534, 0.5534], ["Ga", 0.3184, 0.6446, 0.8951], ["Ga", 0.7064, 0.7339, 0.6351], ["N", 0.8709, 0.3401, 0.8462], ["Ga", 0.9453, 0.9304, 0.8739], ["O", 0.2126, 0.3543, 0.9399], ["Ga", 0.6939, 0.3915, 0.7754], ["Ga", 0.2321, 0.6255, 0.7213], ["Ga", 0.958, 0.5809, 0.6285], ["O", 0.9734, 0.5517, 0.4758], ["O", 0.2935, 0.0163, 0.8483], ["O", 0.4299, 0.1486, 0.7226], ["O", 0.7905, 0.8506, 0.6704], ["Ga", 0.6608, 0.0964, 0.7902], ["O", 0.9896, 0.5405, 0.6892], ["O", 0.8859, 0.6499, 0.8938], ["O", 0.1434, 0.6379, 0.5437], ["Ga", 0.2202, 0.7242, 0.6292], ["N", 0.2357, 0.2095, 0.7868], ["O", 0.0571, 0.2414, 0.7126], ["O", 0.1714, 0.7017, 0.8742], ["Ga", 0.0536, 0.7629, 0.5689], ["O", 0.0261, 0.1225, 0.8108], ["O", 0.1866, 0.669, 0.4545], ["N", 0.2228, 0.1147, 0.6528], ["O", 0.6418, 0.7584, 0.7488], ["O", 0.0268, 0.0305, 0.4732], ["Ga", 0.9319, 0.4463, 0.8084], ["O", 0.3885, 0.3914, 0.4491], ["O", 0.6517, 0.1036, 0.4374], ["O", 0.3937, 0.605, 0.7154], ["Ga", 0.5978, 0.3128, 0.6422], ["Ga", 0.5241, 0.8451, 0.8784], ["O", 0.5012, 0.4553, 0.6452], ["O", 0.1401, 0.2045, 0.8821], ["Ga", 0.3812, 0.1112, 0.6676], ["Ga", 0.8079, 0.5395, 0.4877], ["N", 0.1338, 0.7267, 0.7532], ["O", 0.7856, 0.5919, 0.6378], ["N", 0.8822, 0.7495, 0.7462], ["Ga", 0.3167, 0.8791, 0.5625], ["N", 0.6358, 0.3642, 0.5888], ["Ga", 0.4151, 0.988, 0.8116], ["Ga", 0.2059, 0.8832, 0.7587], ["O", 0.1236, 0.0157, 0.7336], ["Ga", 0.4868, 0.4172, 0.9157], ["Ga", 0.8979, 0.0777, 0.5515], ["O", 0.5361, 0.6679, 0.9657], ["Ga", 0.2082, 0.3838, 0.7848], ["O", 0.7, 0.0265, 0.9578]]}, "definitions": "The barrier for holes is the channel's valence edge less the insulator's, and that for electrons is the insulator's conduction edge less the channel's. By our own rule, the glass's valence edge passes over one filled level for every 20 anions, which in oxides usually puts it 0.2 to 0.7 eV under the highest, and with nitrogen can put it further. Its conduction edge passes over up to as many empty levels that are spread over fewer than ten atoms.", "run_times": ["r²SCAN and HSE06 on the channel's crystal in our DFT code (8 atoms): 44 s on 16 vCPUs (Intel Xeon).", "melt, quench and vibrations of the glass with PET-MAD, 6 runs (130 atoms): 6,587 to 6,992 s each on 4 vCPUs (AMD EPYC).", "r²SCAN relaxation of the glass in our DFT code, 6 runs (130 atoms): 190 to 612 s each on 16 vCPUs (AMD EPYC, Intel Xeon).", "levels of the glass in our DFT code, once with HSE06 and twice with dielectric-dependent PBE0, 6 runs (130 atoms): 542 to 1,882 s each on 16 vCPUs (AMD EPYC, Intel Xeon).", "melt and quench of the insulator on the channel with PET-MAD, 10 runs (261 atoms): 1,251 to 1,640 s each on 16 vCPUs (AMD EPYC).", "r²SCAN relaxation of the stack in our DFT code, 10 runs (261 atoms): 333 to 1,346 s each on 16 vCPUs (AMD EPYC, Intel Xeon)."]}